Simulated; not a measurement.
{"formula": "YPt6Cu", "space_group": "P4/mmm", "property": "plasma frequency and Fermi velocity", "method": {"name": "r²SCAN", "program": "The DFT code and BoltzTraP2 26.3.1", "known_error": "In our tests on 28 metals, its plasma frequencies missed the measured ones by 13% in the median and were mostly too high, most of all in the magnets Fe and FeSn, at 1.7 and 2.6 times the measured."}, "notes": ["BoltzTraP2 interpolated the bands from 1014 irreducible k-points. The sums over the Fermi surface are at 300 K, without spin–orbit coupling. The plasma frequency is Drude's, unscreened. All electrons are taken to have one mean free path λ, which isn't calculated. Correlations that make electrons heavier are left out."], "structure": {"cell": {"a": 3.993, "c": 7.952}, "sites": [["Y", "1a", 0, 0, 0], ["Pt", "1c", 0.5, 0.5, 0], ["Pt", "1d", 0.5, 0.5, 0.5], ["Pt", "4i", 0, 0.5, 0.2671], ["Cu", "1b", 0, 0, 0.5]], "relaxed_in": "r²SCAN", "starting_structure": "a calculated one from the Alexandria database"}, "values": {"plasma_frequency_eV": 4.9, "rms_fermi_velocity_1e5_m_per_s": 3.81, "resistivity_times_mean_free_path_1e-16_ohm_m2": 8.61, "lowest_plasma_frequency_eV": 4.62, "highest_plasma_frequency_eV": 5.03, "resistivity_times_mean_free_path_along_best_axis_1e-16_ohm_m2": 8.34, "resistivity_times_mean_free_path_along_worst_axis_1e-16_ohm_m2": 9.2}, "ground_state": {"method": "r²SCAN", "program": "dft", "energy_above_hull_meV_per_atom": 35, "magnetic_order": "none"}, "notes_on_the_results": {"notes": ["The plasma frequency is 5.03 eV in the ab plane and 4.62 along c, with a root mean square of 4.90. On their own k-mesh, these sums have 1.00 states per eV and atom at the Fermi level.", "The resistivity times λ is 8.34 × 10⁻¹⁶ Ω m² in the ab plane and 9.20 along c, with a harmonic mean of 8.61."]}, "run_times": {"this_property": ["r²SCAN single point with band energies, 2 runs (8 atoms, 384 k-points): 15 s (bands at 65 k-points) and 21 s (bands at 165 k-points) on 4 vCPUs (AMD EPYC).", "r²SCAN single point with band energies, 5 runs (8 atoms, 384 k-points): from 8 s (bands at 369 k-points) to 16 s (bands at 1,014 k-points) on 16 vCPUs (AMD EPYC), summing to 65 s.", "BoltzTraP2, band interpolation and Boltzmann transport, 4 runs (8 atoms, 6 bands): from 5 s (65 irreducible k-points) to 10 s (1,014 irreducible k-points) on 4 vCPUs (AMD EPYC), summing to 26 s.", "Together these used 21 vCPU-minutes."]}}